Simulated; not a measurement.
{"material": "amorphous B₆₉H₂₄N₇ at 2.274 g/cm³", "family": "covalent amorphous films", "design": {"base": "B", "second": "H", "second_percent": 24, "third": "N", "third_percent": 7, "fourth": null, "fourth_percent": 0, "packing": 99}, "nominal_atomic_percent": {"B": 69.0, "H": 24.0, "N": 7.0}, "method": "Learned potentials (NEPs) cooled 6 melts of about 121 atoms (starting temperature 2200 to 2700 K) at 4.8 to 23 K/ps, at the design's density. Of several coolings of each, the amorphous one of lowest energy was annealed by the learned potential PET-MAD. The amorphous ones were 6 from NEP89. r²SCAN+rVV10 then relaxed each glass's atoms at 0 K. Springs hindered gas molecules from forming while it was hot, and where there is Si they also hinder any O from bonding to C or H. The density is an input. So fast a quench leaves far more dangling bonds than a real film has, and the composition may really crystallise or unmix. VASP then calculated the cells in r²SCAN+rVV10 at one k-point, without spin. A cell counts as relaxed if no force is over 0.15 eV/Å. A learned potential proposes how the ions follow a strain or a field, and directions in which it slides are pinned. That can leave one cell's modulus a fifth too high. The moduli are Voigt's averages, an upper bound. Neighbours are counted within 0.4 Å of the sum of their covalent radii but not across four-membered rings, and their means are over the atoms other than hydrogen. The mean bond length averages each kind of bond's median, and leaves out bonds to hydrogen. The formation energy is from the elements' crystals and molecules, whose runs had their own cutoff and k-meshes, with no correction. The electrons' responses are plain r²SCAN's. The spectrum is of independent electrons on a finer mesh, with the empty bands raised by HSE06's shift. The index is at 633 nm, from ε∞ in a finite field, with that spectrum's dispersion. A defect's absorption can pull a cell's index below √ε∞.", "check_against_measurements": {"summary": "Against measurements on deposited films, at their measured densities, this method's mean error, and its root-mean-square error in a change, were: Young's modulus 15% high and 31% (9 cases, and 4 with no value); index 31% high and 76% (10 cases, and 7 with no value); dielectric constant κ 4% low and 23% (13 cases, and 1 with no value). Over amorphous materials of all sorts, they were 1% high and 2% for 50 bond lengths, and 1% high and 13% for 53 coordination numbers. The index did no better than predicting no change. No formation energy or thermal conductivity was compared.", "properties": {"Young's modulus": {"bar": "missed, with an error in a change of 31%, against a bar of 22% and 143% for predicting no change", "least_change_taken_as_resolved": "37%"}, "dielectric constant κ": {"bar": "missed, with an error in a change of 23%, against a bar of 15% and 40% for predicting no change", "least_change_taken_as_resolved": "27%"}, "mean bond length": {"bar": "missed, with an error in a change of 2.7% among films, against a bar of 2% and 22% for predicting no change", "least_change_taken_as_resolved": "4%"}, "mean coordination number": {"bar": "missed, with an error in a change of 13% (15% among films), against a bar of 10% and 69% for predicting no change", "least_change_taken_as_resolved": "17%"}}, "failed": {"refractive index": "an error in a change of 76%, against a bar of 3.5% and 18% for predicting no change"}}, "caution": "Some of these results are doubtful; see the notes after them.", "density_g_per_cm3": {"mean": 2.274, "standard_error": 0.0, "cells": 6}, "youngs_modulus_gpa": {"mean": 292.752, "standard_error": 8.624, "cells": 6}, "mean_coordination": {"mean": 5.777, "standard_error": 0.024, "cells": 6}, "mean_bond_length_angstrom": {"mean": 1.752, "standard_error": 0.005, "cells": 6}, "formation_energy_ev_per_atom": {"mean": 0.04, "standard_error": 0.006, "cells": 6}, "pressure_gpa": {"mean": 11.65, "standard_error": 1.08, "cells": 6}, "reuss_lower_bound_on_youngs_modulus_gpa": 277.043, "neighbours": {"B": {"B": {"number": 5.537, "median_distance_angstrom": 1.771}, "H": {"number": 0.216, "median_distance_angstrom": 1.183}, "N": {"number": 0.232, "median_distance_angstrom": 1.527}}, "H": {"B": {"number": 0.621, "median_distance_angstrom": 1.183}, "N": {"number": 0.431, "median_distance_angstrom": 1.024}}, "N": {"B": {"number": 2.275, "median_distance_angstrom": 1.527}, "H": {"number": 1.471, "median_distance_angstrom": 1.024}}}, "notes_on_the_results": {"known_limit": "A later test found that the cells of amorphous B₆₉H₂₄N₇ at 2.274 g/cm³ (a packing of 99) have partly unmixed. On average, B is 89% of the atoms in a cell's richer half and 50% in the other, where a random mix would give about 76% and 62%. The means over the cells may therefore depend on their size, and needn't be a uniform film's. ", "remarks": ["Cell 1 gave no response to a field. The electrons didn't reach self-consistency.", "Cell 2 gave no response to a field. The electrons didn't reach self-consistency.", "Cell 3 gave no response to a field. Its ε∞ was very uneven or far too large, as a level in the gap can make it, and is left out.", "Cell 4 gave no response to a field. Its ε∞ was very uneven or far too large, as a level in the gap can make it, and is left out.", "HSE06's highest filled and lowest empty levels at Γ, which may be a defect's, lie 0.47, 0.53, 1.05, 1.13 eV apart in the cells. It puts the six levels on each side of the gap 0.56 eV further apart, on average, than r²SCAN does."]}, "run_times": ["melt and quenches on learned NEPs in LAMMPS, and an anneal on PET-MAD-S 1.6, 6 runs (120 to 122 atoms): 6,726 to 7,407 s each on 4 vCPUs (AMD EPYC).", "r²SCAN+rVV10 relaxation in VASP, 6 runs (120 to 122 atoms): 599 to 1,085 s each on 16 vCPUs (AMD EPYC, Intel Xeon).", "r²SCAN response to a field in VASP, with no result, 2 runs: 1,529 to 2,334 s each on 16 vCPUs (AMD EPYC).", "r²SCAN+rVV10 elastic constants in VASP, 6 runs (120 to 122 atoms): 883 to 1,505 s each on 16 vCPUs (AMD EPYC).", "HSE06 levels in VASP, 4 runs (120 to 122 atoms): 39 to 93 s each on 16 vCPUs (AMD EPYC, Intel Xeon).", "r²SCAN optical spectrum in VASP, 4 runs (120 to 122 atoms): 169 to 318 s each on 16 vCPUs (AMD EPYC, Intel Xeon).", "r²SCAN response to a field in VASP, 2 runs (120 to 122 atoms): 695 to 881 s each on 16 vCPUs (AMD EPYC).", "r²SCAN+rVV10 force constants in VASP, with no result: 676 s on 16 vCPUs (AMD EPYC).", "r²SCAN+rVV10 force constants in VASP (122 atoms): 1,094 s on 16 vCPUs (Intel Xeon)."]}